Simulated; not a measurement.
{"formula": "LiSr2PuO6", "space_group": "P2_1/c", "property": "magnetic ground state among collinear orders", "method": {"name": "r²SCAN", "program": "dft", "known_error": "On compounds of Ce, Yb and the actinides in our tests, it told rightly whether a magnet has a net moment or is an antiferromagnet in 29 of 41, and gave moments to 30 of 43 that have no magnetic order."}, "notes": ["The moments are spins alone, and a site's is that within a sphere whose radius is about 0.4 of its atom's shortest bond.", "A label such as O1 counts that element's sites, in the structure's order.", "The values with spin–orbit coupling rest on a further run, with no atom moved and the spins started along c. All the others leave it out. A small change in an actinide's spin doesn't show that the coupling matters little.", "A partly filled 5f shell has several states in r²SCAN, and a calculation can end in one that is up to 0.1 eV per atom above the lowest, with another gap and another ranking of the magnetic orders.", "The moments on plutonium are the spins alone, without the orbital moment, which opposes the spin and is usually as large or larger. The real moments on plutonium, and their order, may be quite different, or they may vanish.", "r²SCAN puts the filled 5f levels of plutonium too high and the empty ones too low, so the real gap may be much wider than r²SCAN's, as it was by 1.5 to 2 eV in our tests of three dioxides.", "With spin–orbit coupling a gap in r²SCAN is usually too narrow, so it needn't be nearer the real one than the gap without."], "caution": "Some of these results are doubtful; see the notes after them.", "values": {"magnetic_order": "antiferromagnetic", "kind_of_order_is_decided_in_this_method": false, "net_moment_μB_per_formula_unit": 0.0, "site_moments_μB": {"Pu": [1.15, -1.15], "O1": [0.06, -0.06], "O2": [0.06, -0.06], "O3": [0.06, -0.06]}, "with_spin_orbit": {"sizes_of_spin_moments_μB": {"Pu": 1.06}}, "without_it_on_the_same_k_points": {"sizes_of_spin_moments_μB": {"Pu": 1.15}}, "list_of_orders": [{"order": "spins opposed in 3/5 of the Pu–Pu pairs at 5.75 Å and all at 5.80 Å", "energy_meV_per_magnetic_atom": -0.3}, {"order": "spins opposed in 2/5 of the Pu–Pu pairs at 5.75 Å and all at 5.80 Å", "energy_meV_per_magnetic_atom": -0.3}, {"order": "the ground state's order (spins opposed in 4/5 of the Pu–Pu pairs at 5.75 Å and none at 5.80 Å)", "energy_meV_per_magnetic_atom": -0.3}, {"order": "spins opposed in 3/5 of the Pu–Pu pairs at 5.75 Å and none at 5.80 Å", "energy_meV_per_magnetic_atom": -0.3}, {"order": "parallel spins", "energy_meV_per_magnetic_atom": 0}]}, "structure": {"cell": {"a": 5.767, "b": 5.8, "c": 9.914, "beta": 125.41}, "sites": [["Li", "2a", 0, 0, 0], ["Sr", "4e", 0.2417, 0.0374, 0.7482], ["Pu", "2d", 0.5, 0, 0.5], ["O", "4e", 0.1881, 0.2016, 0.4641], ["O", "4e", 0.2606, 0.7239, 0.4601], ["O", "4e", 0.3324, 0.0183, 0.2595]], "relaxed_in": "r²SCAN", "starting_structure": "a calculated one from the Alexandria database"}, "ground_state": {"method": "r²SCAN", "program": "dft", "energy_above_hull_meV_per_atom": 0}, "notes_on_the_results": {"notes": ["By their coarse meshes of k-points, the list's energies can be several meV off.", "The lowest orders that were compared lie within 1 meV per magnetic atom of each other, so in this method the crystal would order only below about 10 K, if at all, unless other pairs of spins couple more strongly.", "The magnetic order is undecided, since the lowest states are too close to rank with confidence. One of them has a net moment of 1.0 μB per formula unit, and the values are for another. Spins are opposed in 4/5 of the Pu–Pu pairs at 5.75 Å and in none at 5.80 Å. The spins form alternating (001) layers, 4.0 Å apart.", "This is the lowest state found from nine collinear starts. The list's distances and energies, per Pu, are from rougher runs with fewer k-points, on the structure relaxed from parallel spins. With the full k-points, and relaxed only where that promised a gain, this state lies 0.3 meV per Pu below parallel spins. Relaxing this order promised next to no gain, so its structure is the one to which the parallel start relaxed. The gap depends on the order: in r²SCAN and on the same k-points, another state, with a net moment of 1.0 μB per formula unit, has a gap that is 0.10 eV narrower. The list leaves out further states, from −0.2 up."]}}